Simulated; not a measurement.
{"series": "Capture at the (+2/+1) level of defects on a site of As in zinc-blende AlAs", "what_changes": "the atom that is put in", "about": "These values are gathered from the members' own records, and the series may have further members that aren't given here. A pair of members is compared in the methods that have both. The methods disagree on it if two put it in opposite orders, each by more than any stated margin, and it's otherwise too close to tell if one is within that margin. Signs are counted likewise. A percentage is null where the mean size is within the margin. Agreement between methods doesn't show that they're right.", "quantities": [{"quantity": "the level above the valence band, in eV", "methods_and_checks": ["DFT, in supercells of 120 to 224 sites, with the screened hybrid HSE06, r²SCAN with 1/ε∞ of exact exchange (DD-r²SCAN), the middle-range hybrid HISS and plain r²SCAN. Each has its own band edges and its own curves, along the line between the two charges' minima. A small v is a vacancy. HSE06's levels passed their lab check, missing 55 measured ones, mostly in Si, Ge and GaN, by 0.13 eV on average (10% of the gap), while HISS's and r²SCAN's failed it. HSE06's differences within a host missed by 0.14 eV, nearly their own mean size, its only three in oxides were about 0.4 eV too shallow, and no gate oxide or silicon nitride was checked."], "members": [{"member": "v_As", "note": "+2 is never the stable charge. Its own record has further notes. It's outside the gap in r²SCAN.", "HSE06": 0.2, "DD-r²SCAN": 0.36, "HISS": 0.5, "r²SCAN": 0.0}, {"member": "Al_As", "note": "+2 is never the stable charge. Its own record has further notes. It's outside the gap in r²SCAN.", "HSE06": 0.07, "DD-r²SCAN": 0.11, "HISS": 0.2, "r²SCAN": -0.14}], "agreement": {"margin": 0.03, "all methods": {"on_each_member's_sign": {"agree": 0, "disagree": 1, "too_close_to_tell": 1}, "on_each_pair's_order": {"agree": 1, "disagree": 0}}, "DD-r²SCAN against HSE06": {"on_each_member's_sign": {"agree": 2, "disagree": 0}, "on_each_pair's_order": {"agree": 1, "disagree": 0}, "mean_absolute_difference_as_percent_of_the_mean_size": 74.1, "mean_absolute_difference_in_changes_between_members_as_percent_of_their_mean_size": 92.3}, "HISS against HSE06": {"on_each_member's_sign": {"agree": 2, "disagree": 0}, "on_each_pair's_order": {"agree": 1, "disagree": 0}, "mean_difference": 0.215, "mean_absolute_difference_as_percent_of_the_mean_size": 159.3, "mean_absolute_difference_in_changes_between_members_as_percent_of_their_mean_size": 130.8}, "r²SCAN against HSE06": {"on_each_member's_sign": {"agree": 0, "disagree": 1, "too_close_to_tell": 1}, "on_each_pair's_order": {"agree": 1, "disagree": 0}, "mean_difference": -0.205, "mean_absolute_difference_as_percent_of_the_mean_size": 151.9, "mean_absolute_difference_in_changes_between_members_as_percent_of_their_mean_size": 7.7}}}, {"quantity": "the mean of the two charges' relaxation energies, in eV", "methods_and_checks": ["DFT, in supercells of 120 to 224 sites, with the screened hybrid HSE06, r²SCAN with 1/ε∞ of exact exchange (DD-r²SCAN), the middle-range hybrid HISS and plain r²SCAN. Each has its own band edges and its own curves, along the line between the two charges' minima. A small v is a vacancy. These missed their lab check: 20 in HSE06, mostly in GaN, were too large by 0.17 eV on average (53% of their mean), as an offset and not a factor, though changes within a host were good to 28%."], "members": [{"member": "v_As", "note": "+2 is never the stable charge. Its own record has further notes. HSE06's and r²SCAN's rest on an extended curve.", "HSE06": 0.69, "DD-r²SCAN": 0.66, "HISS": 0.69, "r²SCAN": 0.61}, {"member": "Al_As", "note": "+2 is never the stable charge. Its own record has further notes. HSE06's, DD-r²SCAN's and r²SCAN's rest on an extended curve.", "HSE06": 0.6, "DD-r²SCAN": 0.58, "HISS": 0.73, "r²SCAN": 0.35}], "agreement": {"margin": 0.03, "all methods": {"on_each_member's_sign": {"agree": 2, "disagree": 0}, "on_each_pair's_order": {"agree": 0, "disagree": 1}}, "DD-r²SCAN against HSE06": {"on_each_member's_sign": {"agree": 2, "disagree": 0}, "on_each_pair's_order": {"agree": 1, "disagree": 0}, "mean_difference": -0.025, "mean_absolute_difference_as_percent_of_the_mean_size": 3.9, "mean_absolute_difference_in_changes_between_members_as_percent_of_their_mean_size": 11.1}, "HISS against HSE06": {"on_each_member's_sign": {"agree": 2, "disagree": 0}, "on_each_pair's_order": {"agree": 0, "disagree": 1}, "mean_difference": 0.065, "mean_absolute_difference_as_percent_of_the_mean_size": 10.1, "mean_absolute_difference_in_changes_between_members_as_percent_of_their_mean_size": 144.4}, "r²SCAN against HSE06": {"on_each_member's_sign": {"agree": 2, "disagree": 0}, "on_each_pair's_order": {"agree": 1, "disagree": 0}, "mean_difference": -0.165, "mean_absolute_difference_as_percent_of_the_mean_size": 25.6, "mean_absolute_difference_in_changes_between_members_as_percent_of_their_mean_size": 188.9}}}, {"quantity": "the classical barrier to capturing a hole, in eV, where the level is in the gap and the curves give one under 2.5", "methods_and_checks": ["DFT, in supercells of 120 to 224 sites, with the screened hybrid HSE06, r²SCAN with 1/ε∞ of exact exchange (DD-r²SCAN), the middle-range hybrid HISS and plain r²SCAN. Each has its own band edges and its own curves, along the line between the two charges' minima. A small v is a vacancy. These missed their lab check: half of 16 in HSE06 were 0.12 to 2.3 eV where the measured activation energy is under 0.09, so a high one doesn't show that the real capture is slow."], "members": [{"member": "v_As", "note": "+2 is never the stable charge. Its own record has further notes.", "DD-r²SCAN": 0.04, "HISS": 0.02}, {"member": "Al_As", "note": "+2 is never the stable charge. Its own record has further notes.", "DD-r²SCAN": 0.07, "HISS": 0.07}]}]}